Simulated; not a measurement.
{"formula": "Sr2ZnMoO6", "space_group": "C2/m", "property": "refractive index and optical absorption", "method": {"name": "r²SCAN by independent particles, moved to HSE06's gap, without excitons, local fields, phonons or spin–orbit coupling", "program": "dft", "known_error": "In our tests on 54 crystals with direct gaps over 1.2 eV, it missed the refractive index measured below the gap by 3% on average, while Abbe numbers were about a quarter too high, and absorption near the edge was often only half the measured."}, "notes": ["The onsets share the error of HSE06's gap. In our tests on 25 oxides of early transition metals to which it gave 2 to 4 eV, HSE06 missed the measured gap, mostly an edge of absorption, by 0.4 eV on average, and was usually too wide.", "Coordinates of k are in the reciprocal axes of the conventional cell.", "The remaining notes are on the crystal's structure and ground state.", "The gap in r²SCAN is typically 20 to 30% too narrow, by our tests."], "values": {"refractive_index_at_long_wavelengths": 2.21, "electronic_permittivity": 4.87, "refractive_index_at_589_nm": 2.3, "refractive_index_at_589_nm_by_polarisation": {"along b": 2.29, "at 5° from a": 2.3, "nearly perpendicular to the ab plane": 2.31}, "birefringence_at_long_wavelengths": 0.012, "birefringence_at_589_nm": 0.013, "abbe_number": 17, "onset_of_direct_absorption_at_1_per_μm_eV": 3.78, "onset_above_band_gap_eV": 0.16, "onset_of_direct_absorption_at_10_per_μm_eV": 3.9, "direct_absorption_at_589_nm_per_μm": 0, "efficiency_of_an_ideal_solar_cell_0.5_μm_thick_by_direct_absorption_percent": 0.3}, "structure": {"cell": {"a": 9.682, "b": 5.588, "c": 5.64, "beta": 125.5}, "sites": [["Sr", "4i", 0.2504, 0, 0.747], ["Zn", "2a", 0, 0, 0], ["Mo", "2d", 0, 0.5, 0.5], ["O", "4i", 0.2608, 0, 0.204], ["O", "8j", 0.0299, 0.2591, 0.2917]], "relaxed_in": "r²SCAN", "starting_structure": "a calculated one from the Alexandria database"}, "ground_state": {"method": "r²SCAN", "program": "dft", "energy_above_hull_meV_per_atom": 3, "magnetic_order": "none"}, "notes_on_the_results": {"notes": ["Every transition is moved up by 1.06 eV, which makes the least direct gap 3.77 eV, as in HSE06. The band gap in HSE06 is 3.62 eV, and without phonons nothing is absorbed between the two.", "The transition across r²SCAN's least direct gap, at the zone-boundary point k = (0, 0, 0.5), is weak: its Kane energy 2|p|²/m is 0.84 eV, as a mean over polarisations. That is summed over the 2 transitions within about 0.03 eV of the lowest. The first transition at that point whose mean Kane energy is 1 eV or more lies 1.25 eV higher.", "The polarisations' onsets lie close together: their spread, from where one reaches 1 per μm to where all do, is 0.06 eV.", "Up to 11 eV, the mean ε₂, smoothed by 0.1 eV, has peaks of 8.4 at 5.3 eV and 5.0 at 9.9 eV."]}, "run_times": {"this_property": ["HSE06 single point with band energies (10 atoms, 4×4×4 k-mesh, bands at 3 k-points): 16 s on 16 vCPUs (Intel Xeon).", "r²SCAN single point with independent-particle optics (10 atoms, 5×5×5 k-mesh, 85 bands, k·p interpolation between the k-points): 82 s on 4 vCPUs (Intel Xeon).", "r²SCAN single point with independent-particle optics (10 atoms, 5×5×5 k-mesh, 1 k-point for the optics, 31 empty bands): 23 s on 4 vCPUs (Intel Xeon).", "Together these used 11 vCPU-minutes."]}}